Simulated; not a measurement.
{"series": "The resistance that guests add to the Σ9 (114)[1-10] symmetric tilt boundary of W (bcc)", "what_changes": "the guest", "about": "These values are gathered from the members' own records, and the series may have further members that aren't given here. A pair of members is compared in the methods that have both. The methods disagree on it if two put it in opposite orders, each by more than any stated margin, and it's otherwise too close to tell if one is within that margin. Signs are counted likewise. A percentage is null where the mean size is within the margin. Agreement between methods doesn't show that they're right.", "quantities": [{"quantity": "the added specific resistance at 1.17 guests per nm², in fΩ m²", "methods_and_checks": [{"for": ["Al", "B", "C", "Cl", "Cu", "F", "H", "Mg", "Mo", "N", "Ni", "O", "P", "Ru", "S", "Si", "Ta", "Ti", "Zn"], "about": "Landauer transmission from plane-wave DFT, in r²SCAN, PBEsol, LAK (the meta-GGA of Lebeda, Aschebrock and Kümmel) and PBEsol+SOC (with spin–orbit coupling), across one flat, ordered boundary that r²SCAN relaxed from potentials' proposals. The resistance leaves out the perfect crystals' ballistic one. We found no usable measurement of what a known amount of an impurity adds to a boundary's resistance. On elemental metals' clean boundaries this method missed its lab check, as in earlier studies, since real polycrystals resisted up to several times as much. The guests are an ordered array, relaxed from the lowest site that a dilute search found."}, {"for": ["Co"], "about": "The resistance leaves out the perfect crystals' ballistic one. We found no usable measurement of what a known amount of an impurity adds to a boundary's resistance. On elemental metals' clean boundaries this method missed its lab check, as in earlier studies, since real polycrystals resisted up to several times as much. The guests are an ordered array, relaxed from the lowest site that a dilute search found."}], "members": [{"member": "Al", "note": "The clean boundary has 1.32 fΩ m² in r²SCAN. The methods differ by more than twofold on what the guest adds, so its size is unsettled. In r²SCAN and PBEsol and LAK and PBEsol+SOC this cell or the clean one lacks the second, refined self-consistent run, so their difference is less sure. In the transmission's longer slab r²SCAN leaves a force of 0.12 eV/Å on a relaxed atom.", "r²SCAN": 0.03, "PBEsol": 0.03, "LAK": 0.04, "PBEsol+SOC": -0.06}, {"member": "B", "note": "The clean boundary has 1.32 fΩ m² in r²SCAN. In r²SCAN and PBEsol and LAK and PBEsol+SOC this cell or the clean one lacks the second, refined self-consistent run, so their difference is less sure. In the transmission's longer slab r²SCAN leaves a force of 0.12 eV/Å on a relaxed atom.", "r²SCAN": -0.01, "PBEsol": -0.01, "LAK": -0.05, "PBEsol+SOC": -0.03}, {"member": "C", "note": "The clean boundary has 1.32 fΩ m² in r²SCAN. In r²SCAN and PBEsol and LAK and PBEsol+SOC this cell or the clean one lacks the second, refined self-consistent run, so their difference is less sure. In the transmission's longer slab r²SCAN leaves a force of 0.12 eV/Å on a relaxed atom.", "r²SCAN": 0.0, "PBEsol": -0.02, "LAK": 0.02, "PBEsol+SOC": -0.03}, {"member": "Cl", "note": "The clean boundary has 1.32 fΩ m² in r²SCAN. In r²SCAN and PBEsol and LAK and PBEsol+SOC this cell or the clean one lacks the second, refined self-consistent run, so their difference is less sure. In the transmission's longer slab r²SCAN leaves a force of 0.12 eV/Å on a relaxed atom.", "r²SCAN": 0.17, "PBEsol": 0.14, "LAK": 0.18, "PBEsol+SOC": 0.14}, {"member": "Co", "r²SCAN": 0.01, "PBEsol": 0.08, "LDA": 0.07}, {"member": "Cu", "note": "The clean boundary has 1.32 fΩ m² in r²SCAN. The methods differ by more than twofold on what the guest adds, so its size is unsettled. In r²SCAN and PBEsol and LAK and PBEsol+SOC this cell or the clean one lacks the second, refined self-consistent run, so their difference is less sure. In the transmission's longer slab r²SCAN leaves a force of 0.12 eV/Å on a relaxed atom.", "r²SCAN": 0.05, "PBEsol": 0.04, "LAK": 0.07, "PBEsol+SOC": -0.03}, {"member": "F", "note": "The clean boundary has 1.32 fΩ m² in r²SCAN. In r²SCAN and PBEsol and LAK and PBEsol+SOC this cell or the clean one lacks the second, refined self-consistent run, so their difference is less sure. In the transmission's longer slab r²SCAN leaves a force of 0.12 eV/Å on a relaxed atom.", "r²SCAN": 0.12, "PBEsol": 0.1, "LAK": 0.12, "PBEsol+SOC": 0.08}, {"member": "H", "note": "The clean boundary has 1.32 fΩ m² in r²SCAN. In r²SCAN and PBEsol and LAK and PBEsol+SOC this cell or the clean one lacks the second, refined self-consistent run, so their difference is less sure. In the transmission's longer slab r²SCAN leaves a force of 0.12 eV/Å on a relaxed atom.", "r²SCAN": -0.02, "PBEsol": -0.01, "LAK": -0.04, "PBEsol+SOC": -0.03}, {"member": "Mg", "note": "The clean boundary has 1.32 fΩ m² in r²SCAN. In r²SCAN and PBEsol and LAK and PBEsol+SOC this cell or the clean one lacks the second, refined self-consistent run, so their difference is less sure. In the transmission's longer slab r²SCAN leaves a force of 0.12 eV/Å on a relaxed atom.", "r²SCAN": 0.06, "PBEsol": 0.04, "LAK": 0.09, "PBEsol+SOC": 0.01}, {"member": "Mo", "note": "The clean boundary has 1.32 fΩ m² in r²SCAN. In r²SCAN and PBEsol and LAK and PBEsol+SOC this cell or the clean one lacks the second, refined self-consistent run, so their difference is less sure. In the transmission's longer slab r²SCAN leaves a force of 0.11 eV/Å on a relaxed atom.", "r²SCAN": 0.0, "PBEsol": 0.0, "LAK": 0.0, "PBEsol+SOC": -0.02}, {"member": "N", "note": "The clean boundary has 1.32 fΩ m² in r²SCAN. In r²SCAN and PBEsol and LAK and PBEsol+SOC this cell or the clean one lacks the second, refined self-consistent run, so their difference is less sure. In the transmission's longer slab r²SCAN leaves a force of 0.12 eV/Å on a relaxed atom.", "r²SCAN": 0.03, "PBEsol": 0.03, "LAK": -0.01, "PBEsol+SOC": -0.03}, {"member": "Ni", "note": "The clean boundary has 1.32 fΩ m² in r²SCAN. The methods differ by more than twofold on what the guest adds, so its size is unsettled. In r²SCAN and PBEsol and LAK and PBEsol+SOC this cell or the clean one lacks the second, refined self-consistent run, so their difference is less sure. In the transmission's longer slab r²SCAN leaves a force of 0.12 eV/Å on a relaxed atom.", "r²SCAN": 0.05, "PBEsol": 0.04, "LAK": 0.07, "PBEsol+SOC": -0.04}, {"member": "O", "note": "The clean boundary has 1.32 fΩ m² in r²SCAN. In r²SCAN and PBEsol and LAK and PBEsol+SOC this cell or the clean one lacks the second, refined self-consistent run, so their difference is less sure. In the transmission's longer slab r²SCAN leaves a force of 0.12 eV/Å on a relaxed atom.", "r²SCAN": 0.06, "PBEsol": 0.06, "LAK": 0.06, "PBEsol+SOC": -0.01}, {"member": "P", "note": "The clean boundary has 1.32 fΩ m² in r²SCAN. In r²SCAN and PBEsol and LAK and PBEsol+SOC this cell or the clean one lacks the second, refined self-consistent run, so their difference is less sure. In the transmission's longer slab r²SCAN leaves a force of 0.11 eV/Å on a relaxed atom.", "r²SCAN": 0.1, "PBEsol": 0.09, "LAK": 0.1, "PBEsol+SOC": 0.04}, {"member": "Ru", "note": "The clean boundary has 1.32 fΩ m² in r²SCAN. In r²SCAN and PBEsol and LAK and PBEsol+SOC this cell or the clean one lacks the second, refined self-consistent run, so their difference is less sure. In the transmission's longer slab r²SCAN leaves a force of 0.12 eV/Å on a relaxed atom.", "r²SCAN": 0.05, "PBEsol": 0.05, "LAK": 0.03, "PBEsol+SOC": 0.03}, {"member": "S", "note": "The clean boundary has 1.32 fΩ m² in r²SCAN. In r²SCAN and PBEsol and LAK and PBEsol+SOC this cell or the clean one lacks the second, refined self-consistent run, so their difference is less sure. In the transmission's longer slab r²SCAN leaves a force of 0.11 eV/Å on a relaxed atom.", "r²SCAN": 0.11, "PBEsol": 0.1, "LAK": 0.12, "PBEsol+SOC": 0.08}, {"member": "Si", "note": "The clean boundary has 1.32 fΩ m² in r²SCAN. In r²SCAN and PBEsol and LAK and PBEsol+SOC this cell or the clean one lacks the second, refined self-consistent run, so their difference is less sure. In the transmission's longer slab r²SCAN leaves a force of 0.12 eV/Å on a relaxed atom.", "r²SCAN": 0.01, "PBEsol": 0.02, "LAK": 0.03, "PBEsol+SOC": -0.05}, {"member": "Ta", "note": "The clean boundary has 1.32 fΩ m² in r²SCAN. In r²SCAN and PBEsol and LAK and PBEsol+SOC this cell or the clean one lacks the second, refined self-consistent run, so their difference is less sure. In the transmission's longer slab r²SCAN leaves a force of 0.12 eV/Å on a relaxed atom.", "r²SCAN": 0.0, "PBEsol": -0.01, "LAK": 0.01, "PBEsol+SOC": -0.02}, {"member": "Ti", "note": "The clean boundary has 1.32 fΩ m² in r²SCAN. In r²SCAN and PBEsol and LAK and PBEsol+SOC this cell or the clean one lacks the second, refined self-consistent run, so their difference is less sure. In the transmission's longer slab r²SCAN leaves a force of 0.12 eV/Å on a relaxed atom.", "r²SCAN": 0.0, "PBEsol": 0.0, "LAK": 0.01, "PBEsol+SOC": -0.04}, {"member": "Zn", "note": "The clean boundary has 1.32 fΩ m² in r²SCAN. In r²SCAN and PBEsol and LAK and PBEsol+SOC this cell or the clean one lacks the second, refined self-consistent run, so their difference is less sure. In the transmission's longer slab r²SCAN leaves a force of 0.12 eV/Å on a relaxed atom.", "r²SCAN": 0.03, "PBEsol": 0.02, "LAK": 0.04, "PBEsol+SOC": -0.05}], "agreement": {"margin": 0.04, "PBEsol against r²SCAN": {"on_each_member's_sign": {"agree": 6, "disagree": 0, "too_close_to_tell": 14}, "on_each_pair's_order": {"agree": 81, "disagree": 0, "too_close_to_tell": 109}, "mean_difference": -0.003, "mean_absolute_difference_as_percent_of_the_mean_size": 26.4, "mean_absolute_difference_in_changes_between_members_as_percent_of_their_mean_size": 33.1}, "LAK against r²SCAN": {"on_each_member's_sign": {"agree": 8, "disagree": 0, "too_close_to_tell": 11}, "on_each_pair's_order": {"agree": 85, "disagree": 0, "too_close_to_tell": 86}, "mean_difference": 0.00263, "mean_absolute_difference_as_percent_of_the_mean_size": 32.2, "mean_absolute_difference_in_changes_between_members_as_percent_of_their_mean_size": 37.6}, "PBEsol+SOC against r²SCAN": {"on_each_member's_sign": {"agree": 3, "disagree": 0, "too_close_to_tell": 16}, "on_each_pair's_order": {"agree": 68, "disagree": 0, "too_close_to_tell": 103}, "mean_difference": -0.0474, "mean_absolute_difference_as_percent_of_the_mean_size": 100.0, "mean_absolute_difference_in_changes_between_members_as_percent_of_their_mean_size": 53.5}}}, {"quantity": "the added specific resistance at 2.35 guests per nm², in fΩ m²", "methods_and_checks": [{"for": ["Al", "B", "C", "Cl", "Cu", "F", "H", "Mg", "Mo", "N", "Ni", "O", "P", "Ru", "S", "Si", "Ta", "Ti", "Zn"], "about": "Landauer transmission from plane-wave DFT, in r²SCAN, PBEsol, LAK (the meta-GGA of Lebeda, Aschebrock and Kümmel) and PBEsol+SOC (with spin–orbit coupling), across one flat, ordered boundary that r²SCAN relaxed from potentials' proposals. The resistance leaves out the perfect crystals' ballistic one. We found no usable measurement of what a known amount of an impurity adds to a boundary's resistance. On elemental metals' clean boundaries this method missed its lab check, as in earlier studies, since real polycrystals resisted up to several times as much. The guests are an ordered array, relaxed from the lowest site that a dilute search found."}, {"for": ["Co"], "about": "The resistance leaves out the perfect crystals' ballistic one. We found no usable measurement of what a known amount of an impurity adds to a boundary's resistance. On elemental metals' clean boundaries this method missed its lab check, as in earlier studies, since real polycrystals resisted up to several times as much. The guests are an ordered array, relaxed from the lowest site that a dilute search found."}], "members": [{"member": "Al", "note": "The clean boundary has 1.32 fΩ m² in r²SCAN. The methods differ by more than twofold on what the guest adds, so its size is unsettled. In r²SCAN and PBEsol and LAK and PBEsol+SOC this cell or the clean one lacks the second, refined self-consistent run, so their difference is less sure. In the transmission's longer slab r²SCAN leaves a force of 0.11 eV/Å on a relaxed atom.", "r²SCAN": 0.1, "PBEsol": 0.08, "LAK": 0.15, "PBEsol+SOC": 0.04}, {"member": "B", "note": "The clean boundary has 1.32 fΩ m² in r²SCAN. In r²SCAN and PBEsol and LAK and PBEsol+SOC this cell or the clean one lacks the second, refined self-consistent run, so their difference is less sure. In the transmission's longer slab r²SCAN leaves a force of 0.11 eV/Å on a relaxed atom.", "r²SCAN": -0.08, "PBEsol": -0.06, "LAK": -0.14, "PBEsol+SOC": -0.1}, {"member": "C", "note": "The clean boundary has 1.32 fΩ m² in r²SCAN. The methods differ by more than twofold on what the guest adds, so its size is unsettled. In r²SCAN and PBEsol and LAK and PBEsol+SOC this cell or the clean one lacks the second, refined self-consistent run, so their difference is less sure. In the transmission's longer slab r²SCAN leaves a force of 0.11 eV/Å on a relaxed atom.", "r²SCAN": 0.1, "PBEsol": 0.09, "LAK": 0.08, "PBEsol+SOC": 0.0}, {"member": "Cl", "note": "The clean boundary has 1.32 fΩ m² in r²SCAN. In r²SCAN and PBEsol and LAK and PBEsol+SOC this cell or the clean one lacks the second, refined self-consistent run, so their difference is less sure. In the transmission's longer slab r²SCAN leaves a force of 0.10 eV/Å on a relaxed atom.", "r²SCAN": 0.4, "PBEsol": 0.37, "LAK": 0.4, "PBEsol+SOC": 0.36}, {"member": "Co", "r²SCAN": 0.01, "PBEsol": 0.1, "LDA": 0.08}, {"member": "Cu", "note": "The clean boundary has 1.32 fΩ m² in r²SCAN. The methods differ by more than twofold on what the guest adds, so its size is unsettled. In r²SCAN and PBEsol and LAK and PBEsol+SOC this cell or the clean one lacks the second, refined self-consistent run, so their difference is less sure. In the transmission's longer slab r²SCAN leaves a force of 0.11 eV/Å on a relaxed atom.", "r²SCAN": 0.0, "PBEsol": 0.01, "LAK": -0.04, "PBEsol+SOC": -0.14}, {"member": "F", "note": "The clean boundary has 1.32 fΩ m² in r²SCAN. The methods differ by more than twofold on what the guest adds, so its size is unsettled. In r²SCAN and PBEsol and LAK and PBEsol+SOC this cell or the clean one lacks the second, refined self-consistent run, so their difference is less sure. In the transmission's longer slab r²SCAN leaves a force of 0.10 eV/Å on a relaxed atom.", "r²SCAN": 0.41, "PBEsol": 0.32, "LAK": 0.57, "PBEsol+SOC": 0.23}, {"member": "H", "note": "The clean boundary has 1.32 fΩ m² in r²SCAN. In r²SCAN and PBEsol and LAK and PBEsol+SOC this cell or the clean one lacks the second, refined self-consistent run, so their difference is less sure. In the transmission's longer slab r²SCAN leaves a force of 0.11 eV/Å on a relaxed atom.", "r²SCAN": -0.01, "PBEsol": 0.0, "LAK": -0.04, "PBEsol+SOC": -0.04}, {"member": "Mg", "note": "The clean boundary has 1.32 fΩ m² in r²SCAN. The methods differ by more than twofold on what the guest adds, so its size is unsettled. In r²SCAN and PBEsol and LAK and PBEsol+SOC this cell or the clean one lacks the second, refined self-consistent run, so their difference is less sure. In the transmission's longer slab r²SCAN leaves a force of 0.11 eV/Å on a relaxed atom.", "r²SCAN": 0.13, "PBEsol": 0.1, "LAK": 0.18, "PBEsol+SOC": 0.06}, {"member": "Mo", "note": "The clean boundary has 1.32 fΩ m² in r²SCAN. In r²SCAN and PBEsol and LAK and PBEsol+SOC this cell or the clean one lacks the second, refined self-consistent run, so their difference is less sure. In the transmission's longer slab r²SCAN leaves a force of 0.11 eV/Å on a relaxed atom.", "r²SCAN": 0.0, "PBEsol": 0.01, "LAK": 0.0, "PBEsol+SOC": -0.03}, {"member": "N", "note": "The clean boundary has 1.32 fΩ m² in r²SCAN. The methods differ by more than twofold on what the guest adds, so its size is unsettled. In r²SCAN and PBEsol and LAK and PBEsol+SOC this cell or the clean one lacks the second, refined self-consistent run, so their difference is less sure. In the transmission's longer slab r²SCAN leaves a force of 0.10 eV/Å on a relaxed atom.", "r²SCAN": 0.14, "PBEsol": 0.13, "LAK": 0.12, "PBEsol+SOC": 0.04}, {"member": "Ni", "note": "The clean boundary has 1.32 fΩ m² in r²SCAN. The methods differ by more than twofold on what the guest adds, so its size is unsettled. In r²SCAN and PBEsol and LAK and PBEsol+SOC this cell or the clean one lacks the second, refined self-consistent run, so their difference is less sure. In the transmission's longer slab r²SCAN leaves a force of 0.11 eV/Å on a relaxed atom.", "r²SCAN": 0.07, "PBEsol": 0.1, "LAK": 0.01, "PBEsol+SOC": -0.07}, {"member": "O", "note": "The clean boundary has 1.32 fΩ m² in r²SCAN. The methods differ by more than twofold on what the guest adds, so its size is unsettled. In r²SCAN and PBEsol and LAK and PBEsol+SOC this cell or the clean one lacks the second, refined self-consistent run, so their difference is less sure. In the transmission's longer slab r²SCAN leaves a force of 0.10 eV/Å on a relaxed atom.", "r²SCAN": 0.14, "PBEsol": 0.11, "LAK": 0.13, "PBEsol+SOC": 0.01}, {"member": "P", "note": "The clean boundary has 1.32 fΩ m² in r²SCAN. The methods differ by more than twofold on what the guest adds, so its size is unsettled. In r²SCAN and PBEsol and LAK and PBEsol+SOC this cell or the clean one lacks the second, refined self-consistent run, so their difference is less sure. In the transmission's longer slab r²SCAN leaves a force of 0.10 eV/Å on a relaxed atom.", "r²SCAN": 0.34, "PBEsol": 0.27, "LAK": 0.37, "PBEsol+SOC": 0.19}, {"member": "Ru", "note": "The clean boundary has 1.32 fΩ m² in r²SCAN. In r²SCAN and PBEsol and LAK and PBEsol+SOC this cell or the clean one lacks the second, refined self-consistent run, so their difference is less sure. In the transmission's longer slab r²SCAN leaves a force of 0.11 eV/Å on a relaxed atom.", "r²SCAN": 0.11, "PBEsol": 0.12, "LAK": 0.08, "PBEsol+SOC": 0.06}, {"member": "S", "note": "The clean boundary has 1.32 fΩ m² in r²SCAN. In r²SCAN and PBEsol and LAK and PBEsol+SOC this cell or the clean one lacks the second, refined self-consistent run, so their difference is less sure. In the transmission's longer slab r²SCAN leaves a force of 0.10 eV/Å on a relaxed atom.", "r²SCAN": 0.28, "PBEsol": 0.24, "LAK": 0.31, "PBEsol+SOC": 0.21}, {"member": "Si", "note": "The clean boundary has 1.32 fΩ m² in r²SCAN. In r²SCAN and PBEsol and LAK and PBEsol+SOC this cell or the clean one lacks the second, refined self-consistent run, so their difference is less sure. In the transmission's longer slab r²SCAN leaves a force of 0.11 eV/Å on a relaxed atom. An atom moved by 0.4 Å in the last relaxation, so this form differs from the bicrystal's.", "r²SCAN": 0.1, "PBEsol": 0.1, "LAK": 0.08, "PBEsol+SOC": 0.09}, {"member": "Ta", "note": "The clean boundary has 1.32 fΩ m² in r²SCAN. In r²SCAN and PBEsol and LAK and PBEsol+SOC this cell or the clean one lacks the second, refined self-consistent run, so their difference is less sure. In the transmission's longer slab r²SCAN leaves a force of 0.11 eV/Å on a relaxed atom.", "r²SCAN": -0.06, "PBEsol": -0.05, "LAK": -0.06, "PBEsol+SOC": -0.06}, {"member": "Ti", "note": "The clean boundary has 1.32 fΩ m² in r²SCAN. In r²SCAN and PBEsol and LAK and PBEsol+SOC this cell or the clean one lacks the second, refined self-consistent run, so their difference is less sure. In the transmission's longer slab r²SCAN leaves a force of 0.11 eV/Å on a relaxed atom.", "r²SCAN": -0.04, "PBEsol": -0.04, "LAK": -0.04, "PBEsol+SOC": -0.08}, {"member": "Zn", "note": "The clean boundary has 1.32 fΩ m² in r²SCAN. In r²SCAN and PBEsol and LAK and PBEsol+SOC this cell or the clean one lacks the second, refined self-consistent run, so their difference is less sure. In the transmission's longer slab r²SCAN leaves a force of 0.11 eV/Å on a relaxed atom.", "r²SCAN": -0.02, "PBEsol": -0.02, "LAK": -0.02, "PBEsol+SOC": -0.11}], "agreement": {"margin": 0.04, "PBEsol against r²SCAN": {"on_each_member's_sign": {"agree": 14, "disagree": 0, "too_close_to_tell": 6}, "on_each_pair's_order": {"agree": 133, "disagree": 0, "too_close_to_tell": 57}, "mean_difference": -0.007, "mean_absolute_difference_as_percent_of_the_mean_size": 20.5, "mean_absolute_difference_in_changes_between_members_as_percent_of_their_mean_size": 24.7}, "LAK against r²SCAN": {"on_each_member's_sign": {"agree": 13, "disagree": 0, "too_close_to_tell": 6}, "on_each_pair's_order": {"agree": 126, "disagree": 0, "too_close_to_tell": 45}, "mean_difference": 0.00158, "mean_absolute_difference_as_percent_of_the_mean_size": 24.1, "mean_absolute_difference_in_changes_between_members_as_percent_of_their_mean_size": 30.3}, "PBEsol+SOC against r²SCAN": {"on_each_member's_sign": {"agree": 9, "disagree": 1, "too_close_to_tell": 9}, "on_each_pair's_order": {"agree": 114, "disagree": 1, "too_close_to_tell": 56}, "mean_difference": -0.0763, "mean_absolute_difference_as_percent_of_the_mean_size": 57.3, "mean_absolute_difference_in_changes_between_members_as_percent_of_their_mean_size": 36.6}}}, {"quantity": "the added specific resistance at 4.69 guests per nm², in fΩ m²", "methods_and_checks": [{"for": ["Al", "B", "C", "Cl", "Cu", "F", "H", "Mg", "Mo", "N", "Ni", "O", "P", "Ru", "S", "Si", "Ta", "Ti", "Zn"], "about": "Landauer transmission from plane-wave DFT, in r²SCAN, PBEsol, LAK (the meta-GGA of Lebeda, Aschebrock and Kümmel) and PBEsol+SOC (with spin–orbit coupling), across one flat, ordered boundary that r²SCAN relaxed from potentials' proposals. The resistance leaves out the perfect crystals' ballistic one. We found no usable measurement of what a known amount of an impurity adds to a boundary's resistance. On elemental metals' clean boundaries this method missed its lab check, as in earlier studies, since real polycrystals resisted up to several times as much. The guests are an ordered array, relaxed from the lowest site that a dilute search found."}, {"for": ["Co"], "about": "The resistance leaves out the perfect crystals' ballistic one. We found no usable measurement of what a known amount of an impurity adds to a boundary's resistance. On elemental metals' clean boundaries this method missed its lab check, as in earlier studies, since real polycrystals resisted up to several times as much. The guests are an ordered array, relaxed from the lowest site that a dilute search found."}], "members": [{"member": "Al", "note": "The clean boundary has 1.32 fΩ m² in r²SCAN. In r²SCAN and PBEsol and LAK and PBEsol+SOC this cell or the clean one lacks the second, refined self-consistent run, so their difference is less sure. In the transmission's longer slab r²SCAN leaves a force of 0.11 eV/Å on a relaxed atom.", "r²SCAN": 0.47, "PBEsol": 0.42, "LAK": 0.52, "PBEsol+SOC": 0.54}, {"member": "B", "note": "The clean boundary has 1.32 fΩ m² in r²SCAN. The methods differ by more than twofold on what the guest adds, so its size is unsettled. In r²SCAN and PBEsol and LAK and PBEsol+SOC this cell or the clean one lacks the second, refined self-consistent run, so their difference is less sure. In the transmission's longer slab r²SCAN leaves a force of 0.11 eV/Å on a relaxed atom.", "r²SCAN": 0.24, "PBEsol": 0.23, "LAK": 0.21, "PBEsol+SOC": -0.02}, {"member": "C", "note": "The clean boundary has 1.32 fΩ m² in r²SCAN. The methods differ by more than twofold on what the guest adds, so its size is unsettled. In r²SCAN and PBEsol and LAK and PBEsol+SOC this cell or the clean one lacks the second, refined self-consistent run, so their difference is less sure. In the transmission's longer slab r²SCAN leaves a force of 0.11 eV/Å on a relaxed atom.", "r²SCAN": 0.28, "PBEsol": 0.28, "LAK": 0.18, "PBEsol+SOC": 0.05}, {"member": "Cl", "note": "The clean boundary has 1.32 fΩ m² in r²SCAN. From its start at the searched site the grains slid by 0.8 Å, and neighbours' distances changed by up to 1.2 Å. So the boundary has changed its form, and the added resistance includes that. The methods differ by more than twofold on what the guest adds, so its size is unsettled. In r²SCAN and PBEsol and LAK and PBEsol+SOC this cell or the clean one lacks the second, refined self-consistent run, so their difference is less sure. In the transmission's longer slab r²SCAN leaves a force of 0.10 eV/Å on a relaxed atom.", "r²SCAN": 0.41, "PBEsol": 0.38, "LAK": 0.34, "PBEsol+SOC": 0.11}, {"member": "Co", "r²SCAN": 0.23, "PBEsol": 0.39, "LDA": 0.36}, {"member": "Cu", "note": "The clean boundary has 1.32 fΩ m² in r²SCAN. The methods differ by more than twofold on what the guest adds, so its size is unsettled. In r²SCAN and PBEsol and LAK and PBEsol+SOC this cell or the clean one lacks the second, refined self-consistent run, so their difference is less sure.", "r²SCAN": 0.41, "PBEsol": 0.36, "LAK": 0.49, "PBEsol+SOC": 0.25}, {"member": "F", "note": "The clean boundary has 1.32 fΩ m² in r²SCAN. From its start at the searched site the grains slid by 0.5 Å, and neighbours' distances changed by up to 1.1 Å. So the boundary has changed its form, and the added resistance includes that. In r²SCAN and PBEsol and LAK and PBEsol+SOC this cell or the clean one lacks the second, refined self-consistent run, so their difference is less sure. In the transmission's longer slab r²SCAN leaves a force of 0.10 eV/Å on a relaxed atom.", "r²SCAN": 0.44, "PBEsol": 0.39, "LAK": 0.55, "PBEsol+SOC": 0.31}, {"member": "H", "note": "The clean boundary has 1.32 fΩ m² in r²SCAN. The methods differ by more than twofold on what the guest adds, so its size is unsettled. In r²SCAN and PBEsol and LAK and PBEsol+SOC this cell or the clean one lacks the second, refined self-consistent run, so their difference is less sure. In the transmission's longer slab r²SCAN leaves a force of 0.10 eV/Å on a relaxed atom.", "r²SCAN": 0.06, "PBEsol": 0.05, "LAK": 0.03, "PBEsol+SOC": -0.11}, {"member": "Mg", "note": "The clean boundary has 1.32 fΩ m² in r²SCAN. In r²SCAN and PBEsol and LAK and PBEsol+SOC this cell or the clean one lacks the second, refined self-consistent run, so their difference is less sure. In the transmission's longer slab r²SCAN leaves a force of 0.11 eV/Å on a relaxed atom.", "r²SCAN": 0.26, "PBEsol": 0.27, "LAK": 0.19, "PBEsol+SOC": 0.2}, {"member": "Mo", "note": "The clean boundary has 1.32 fΩ m² in r²SCAN. In r²SCAN and PBEsol and LAK and PBEsol+SOC this cell or the clean one lacks the second, refined self-consistent run, so their difference is less sure. In the transmission's longer slab r²SCAN leaves a force of 0.10 eV/Å on a relaxed atom.", "r²SCAN": 0.04, "PBEsol": 0.04, "LAK": 0.04, "PBEsol+SOC": -0.03}, {"member": "N", "note": "The clean boundary has 1.32 fΩ m² in r²SCAN. From its start at the searched site the grains slid by 0.4 Å, and neighbours' distances changed by up to 0.2 Å. So the boundary has changed its form, and the added resistance includes that. The methods differ by more than twofold on what the guest adds, so its size is unsettled. In r²SCAN and PBEsol and LAK and PBEsol+SOC this cell or the clean one lacks the second, refined self-consistent run, so their difference is less sure.", "r²SCAN": 0.33, "PBEsol": 0.31, "LAK": 0.31, "PBEsol+SOC": 0.16}, {"member": "Ni", "note": "The clean boundary has 1.32 fΩ m² in r²SCAN. The methods differ by more than twofold on what the guest adds, so its size is unsettled. In r²SCAN and PBEsol and LAK and PBEsol+SOC this cell or the clean one lacks the second, refined self-consistent run, so their difference is less sure. In the transmission's longer slab r²SCAN leaves a force of 0.10 eV/Å on a relaxed atom.", "r²SCAN": 0.44, "PBEsol": 0.37, "LAK": 0.5, "PBEsol+SOC": 0.17}, {"member": "O", "note": "The clean boundary has 1.32 fΩ m² in r²SCAN. From its start at the searched site the grains slid by 0.4 Å, and neighbours' distances changed by up to 0.2 Å. So the boundary has changed its form, and the added resistance includes that. The methods differ by more than twofold on what the guest adds, so its size is unsettled. In r²SCAN and PBEsol and LAK and PBEsol+SOC this cell or the clean one lacks the second, refined self-consistent run, so their difference is less sure.", "r²SCAN": 0.19, "PBEsol": 0.19, "LAK": 0.17, "PBEsol+SOC": -0.02}, {"member": "P", "note": "The clean boundary has 1.32 fΩ m² in r²SCAN. From its start at the searched site the grains slid by 0.6 Å, and neighbours' distances changed by up to 1.0 Å. So the boundary has changed its form, and the added resistance includes that. In r²SCAN and PBEsol and LAK and PBEsol+SOC this cell or the clean one lacks the second, refined self-consistent run, so their difference is less sure. In the transmission's longer slab r²SCAN leaves a force of 0.11 eV/Å on a relaxed atom.", "r²SCAN": 0.59, "PBEsol": 0.53, "LAK": 0.67, "PBEsol+SOC": 0.41}, {"member": "Ru", "note": "The clean boundary has 1.32 fΩ m² in r²SCAN. The methods differ by more than twofold on what the guest adds, so its size is unsettled. In r²SCAN and PBEsol and LAK and PBEsol+SOC this cell or the clean one lacks the second, refined self-consistent run, so their difference is less sure. In the transmission's longer slab r²SCAN leaves a force of 0.12 eV/Å on a relaxed atom.", "r²SCAN": -0.01, "PBEsol": 0.02, "LAK": -0.07, "PBEsol+SOC": -0.14}, {"member": "S", "note": "The clean boundary has 1.32 fΩ m² in r²SCAN. From its start at the searched site the grains slid by 0.4 Å, and neighbours' distances changed by up to 0.8 Å. So the boundary has changed its form, and the added resistance includes that. In r²SCAN and PBEsol and LAK and PBEsol+SOC this cell or the clean one lacks the second, refined self-consistent run, so their difference is less sure. In the transmission's longer slab r²SCAN leaves a force of 0.10 eV/Å on a relaxed atom.", "r²SCAN": 0.53, "PBEsol": 0.52, "LAK": 0.49, "PBEsol+SOC": 0.55}, {"member": "Si", "note": "The clean boundary has 1.32 fΩ m² in r²SCAN. In r²SCAN and PBEsol and LAK and PBEsol+SOC this cell or the clean one lacks the second, refined self-consistent run, so their difference is less sure. In the transmission's longer slab r²SCAN leaves a force of 0.10 eV/Å on a relaxed atom.", "r²SCAN": 0.95, "PBEsol": 0.85, "LAK": 0.98, "PBEsol+SOC": 0.81}, {"member": "Ta", "note": "The clean boundary has 1.32 fΩ m² in r²SCAN. In r²SCAN and PBEsol and LAK and PBEsol+SOC this cell or the clean one lacks the second, refined self-consistent run, so their difference is less sure. In the transmission's longer slab r²SCAN leaves a force of 0.12 eV/Å on a relaxed atom.", "r²SCAN": -0.11, "PBEsol": -0.1, "LAK": -0.1, "PBEsol+SOC": -0.08}, {"member": "Ti", "note": "The clean boundary has 1.32 fΩ m² in r²SCAN. In r²SCAN and PBEsol and LAK and PBEsol+SOC this cell or the clean one lacks the second, refined self-consistent run, so their difference is less sure. In the transmission's longer slab r²SCAN leaves a force of 0.11 eV/Å on a relaxed atom.", "r²SCAN": 0.02, "PBEsol": 0.01, "LAK": -0.03, "PBEsol+SOC": -0.04}, {"member": "Zn", "note": "The clean boundary has 1.32 fΩ m² in r²SCAN. In r²SCAN and PBEsol and LAK and PBEsol+SOC this cell or the clean one lacks the second, refined self-consistent run, so their difference is less sure. In the transmission's longer slab r²SCAN leaves a force of 0.10 eV/Å on a relaxed atom.", "r²SCAN": 0.45, "PBEsol": 0.42, "LAK": 0.55, "PBEsol+SOC": 0.46}], "agreement": {"margin": 0.04, "PBEsol against r²SCAN": {"on_each_member's_sign": {"agree": 17, "disagree": 0, "too_close_to_tell": 3}, "on_each_pair's_order": {"agree": 152, "disagree": 2, "too_close_to_tell": 36}, "mean_difference": -0.0145, "mean_absolute_difference_as_percent_of_the_mean_size": 11.0, "mean_absolute_difference_in_changes_between_members_as_percent_of_their_mean_size": 18.5}, "LAK against r²SCAN": {"on_each_member's_sign": {"agree": 15, "disagree": 0, "too_close_to_tell": 4}, "on_each_pair's_order": {"agree": 140, "disagree": 2, "too_close_to_tell": 29}, "mean_difference": 0.00158, "mean_absolute_difference_as_percent_of_the_mean_size": 16.2, "mean_absolute_difference_in_changes_between_members_as_percent_of_their_mean_size": 25.9}, "PBEsol+SOC against r²SCAN": {"on_each_member's_sign": {"agree": 13, "disagree": 1, "too_close_to_tell": 5}, "on_each_pair's_order": {"agree": 133, "disagree": 6, "too_close_to_tell": 32}, "mean_difference": -0.127, "mean_absolute_difference_as_percent_of_the_mean_size": 42.9, "mean_absolute_difference_in_changes_between_members_as_percent_of_their_mean_size": 44.0}}}]}